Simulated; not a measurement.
{"formula": "YAuZn2Al", "space_group": "Imm2", "property": "orbital make-up of the electronic states", "method": {"name": "r²SCAN, with Löwdin's projections of the states", "program": "our DFT code", "known_error": "In our tests on 61 crystals, our DFT code and VASP agreed within 0.05 eV on a centre and 1 point on a share nine times in ten, but another choice of orbitals often changes a share by 10 to 60% of itself, and typically moves a centre by 0.1 eV, or by 0.3 for an early metal's d and 0.7 for a metal's p."}, "notes": ["Our DFT code projects the states on free atoms' orbitals, made orthogonal by Löwdin's method, and our own script averages over energy, so counts and shares are approximate.", "A shell's centre is the mean energy of the middle 80% of its filled states, over all its element's atoms, and its marks are the means around their 10% and 90% points. Its count includes its share of the bonds, so a formally empty shell has one too.", "In our tests against measurement (in arXiv:1505.05245 and arXiv:2007.11150), r²SCAN put the d states of Zn and Cd 1.6 to 3.2 eV too high.", "Energies are from the Fermi level, and states are counted down to −12 eV, or −17 for Y 4d, Zn 3d and Al 3p. A shell may have gaps between its marks, so its centre is a mean and needn't be a level. Weight in a distant band can pull a mark far out, and the centre too.", "Densities of states are of both spins, and are converged to about 5%, except beside narrow peaks and in dips. Those at the Fermi level are averaged over about 0.1 eV, so beside a steep edge they take in its tail.", "The rest of the states lies in shells that aren't named, such as most elements' outer s, or in no orbital, as between the atoms. Most metals' empty p shells aren't projected on, so their neighbours' counts and shares take in part of that weight.", "The d shell of Y is wide enough to take in part of the neighbours' states, so its weight in the filled states and at the Fermi level can be too high.", "These states are calculated without spin–orbit coupling, which would split Au 5d."], "values": {"filled_shells": {"Y 4d": {"electrons_per_atom": 2.3, "centre_eV": -2.25, "lower_mark_eV": -6.4, "upper_mark_eV": -0.2}, "Au 5d": {"electrons_per_atom": 9.6, "centre_eV": -5.32, "lower_mark_eV": -6.6, "upper_mark_eV": -4.2}, "Zn 3d": {"electrons_per_atom": 9.9, "centre_eV": -7.51, "lower_mark_eV": -7.9, "upper_mark_eV": -6.8}, "Al 3p": {"electrons_per_atom": 3.0, "centre_eV": -3.11, "lower_mark_eV": -7.3, "upper_mark_eV": -0.4}}, "states_at_the_fermi_level_per_eV_per_atom": 0.44, "mean_states_per_eV_per_atom_in_ranges_from_the_fermi_level": {"−1.5 to 0 eV": 0.46, "−0.3 to 0 eV": 0.48, "0 to 0.3 eV": 0.43, "0 to 1.5 eV": 0.32}, "shares_at_the_fermi_level_percent": {"Y 4d": 42, "Al 3p": 23, "Au 5d": 4, "Zn 3d": 1, "the rest": 30}, "states_at_the_fermi_level_per_eV_per_atom_of_its_element": {"Y 4d": 0.92, "Au 5d": 0.085, "Zn 3d": 0.012, "Al 3p": 0.51}}, "structure": {"cell": {"a": 4.087, "b": 4.087, "c": 11.209}, "sites": [["Y", "2a", 0, 0, 0], ["Au", "2a", 0, 0, 0.3846], ["Zn", "2a", 0, 0, 0.6089], ["Zn", "2b", 0, 0.5, 0.2373], ["Al", "2b", 0, 0.5, 0.7454]], "relaxed_in": "r²SCAN", "starting_structure": "a calculated one from the Alexandria database"}, "ground_state": {"method": "r²SCAN", "program": "our DFT code", "energy_above_hull_meV_per_atom": 39, "magnetic_order": "none"}, "notes_on_the_results": {"notes": ["Within 1.5 eV of the Fermi level the density of states, per eV and atom and averaged over about 0.1 eV, is highest (0.53) at −0.35 eV. It stays above half of that from −2.43 to +0.97 eV, which reaches beyond those 1.5 eV. Within 1.5 eV of the Fermi level it is lowest (0.17) at +1.15 eV."]}, "run_times": {"this_property": ["Our DFT code, r²SCAN single point with density of states (5 atoms, 9×9×9 k-mesh, 17×17×17 k-mesh for the density of states): 24 s on 16 vCPUs (AMD EPYC)."]}}